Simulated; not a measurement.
{"material": "amorphous SiO₂/largely crystalline HfO₂ with an oxide layer of 75% Mg and 25% La", "family": "dipole layers between amorphous silica and largely crystalline hafnia", "design": {"dopant": "La", "codopant": "Mg", "share": 75}, "added_cations_1e14_per_cm2": {"La": 1.81, "Mg": 5.44}, "method": "Learned potentials made this structure. NEP89 quenched the two films, and PET-MAD relaxed them, and then, with every mass set to 25 u, melted the middle of the stack at 5000 K, held it at 3200 K for 4.5 ps, cooled it to 1400 K in 9 ps and then to 100 K, and relaxed it. r²SCAN at 500 eV (PAW, Γ point, dipole correction) then relaxed it for up to 12 steps, towards 0.12 eV/Å. Atoms tagged 0 stayed where the potentials put them, and those tagged 2 moved as one body. The undoped stacks' and crystalline oxides' values were calculated beforehand in the DFT code, with the same PAW files. A threshold shift is the vacuum step of a blank, which is the same stack with a layer of HfO₂, less this stack's.", "check_against_measurements": "This method missed its check: for six elements, differences between mean shifts were 0.32 V off, where 0.25 was allowed and predicting no change gives 0.44. That supports a large change's direction, and not its size. The other quantities are unchecked.", "limits": "There is no silicon channel, gate metal or fixed charge, and the layer was put at the interface by hand. The potentials have no explicit long-range electrostatics. PET-MAD's energies favour large dipoles more than r²SCAN's do, so it probably exaggerates differences between layers. The slab's free faces can set its gap. The melt's height is fixed by an assumed volume for each oxide, which the added thickness mostly repeats.", "note": "This is one small glass. Its step scatters from glass to glass by 0.6 to 1.2 V, depending on the layer, so only the mean of many is a prediction. A state's shares are as the DFT code divides it among the atoms, and another division would give other shares.", "zero_of_the_shifts": "The blank only adds HfO₂ to HfO₂, which should shift nothing, yet its vacuum step lies 0.26 ± 0.05 V from that of the stack with no layer, for an unknown cause. So the zero of these shifts is unsure by about that much, and those from the blank were mostly more negative than the measured ones.", "threshold_shift_of_all_cells_V": {"mean": -0.414, "standard_error": 0.083, "cells": 127, "mean_from_the_stack_with_no_layer": -0.152}, "r2SCAN": {"vacuum_step_hafnia_less_silica_eV": -1.752, "slab_gap_eV": 3.842, "highest_filled_state_shares": {"Si": 0.02, "O": 0.94, "Hf": 0.01, "Mg": 0.02, "La": 0.0}, "lowest_empty_state_shares": {"Si": 0.0, "O": 0.39, "Hf": 0.61, "Mg": 0.0, "La": 0.0}, "threshold_shift_V": 0.379, "largest_force_left_eV_per_angstrom": 0.085, "dopants": {"La": {"effective_coordination_number": 5.23, "oxygen_bond_angstrom": 2.435, "share_of_its_oxygens_on_Si": 0.73, "share_of_its_oxygens_on_Hf": 0.27}, "Mg": {"effective_coordination_number": 4.68, "oxygen_bond_angstrom": 2.051, "share_of_its_oxygens_on_Si": 0.52, "share_of_its_oxygens_on_Hf": 0.57}}, "Si_O_Si_bridges": 42, "oxygens_on_one_Si": 12, "O_O_bonds": 0}, "structure_from_the_learned_potentials": {"cell_angstrom": [10.5, 10.5, 28.0], "elements": "Si Si Si O Si O Si O O O O Si Si Si Si O O Si O Si Si O O Si O Si O O Si O O Si O Si O Si Si O Si Si Si O O O O O O O O Si O O O O Si O O O O O O O O O O O O O O O O O O Hf Hf O O O O O O O O O Hf O O O O O O O O Hf O O O Hf O Hf O O Hf O Hf Hf Hf O O O Hf O O Hf Hf O O Hf O O Hf Hf O O O Hf Hf O O Hf Hf O Hf O O O O Hf Hf O O Hf O O Mg La O O Mg O Mg O O Mg La O Mg O Mg O O", "tags": "10111100011101110101110110100110100001000111000001010100100100000101011121111211211122212221211122121122112222222211222211212111121121211212122111111111111111111", "positions_angstrom": [[10.183, 6.95, 12.233], [4.583, 10.281, 6.078], [4.436, 6.369, 10.468], [9.14, 0.863, 9.677], [10.19, 10.45, 10.52], [7.95, 3.873, 10.149], [7.96, 3.932, 8.463], [3.571, 0.845, 5.32], [2.392, 4.998, 7.582], [10.278, 3.122, 13.763], [5.742, 6.889, 9.612], [6.094, 8.604, 14.196], [2.43, 1.911, 5.837], [2.519, 1.157, 11.22], [4.472, 3.2, 10.319], [3.095, 0.563, 9.803], [4.439, 0.126, 7.681], [0.398, 4.583, 13.914], [9.932, 1.533, 7.336], [6.197, 5.349, 13.874], [7.166, 3.588, 11.574], [4.309, 6.891, 11.951], [4.771, 2.489, 8.858], [8.708, 9.259, 13.075], [4.565, 4.759, 10.286], [3.667, 1.329, 8.482], [3.084, 6.668, 9.65], [2.744, 3.464, 5.408], [8.448, 7.494, 6.634], [6.206, 7.002, 14.056], [0.886, 0.867, 11.173], [3.612, 7.319, 6.365], [1.135, 7.564, 12.463], [7.721, 10.218, 5.896], [0.664, 5.128, 5.716], [2.115, 6.365, 8.413], [6.062, 6.389, 8.103], [7.7, 2.57, 12.7], [2.249, 4.91, 5.957], [8.604, 1.15, 8.19], [9.87, 1.815, 5.732], [3.128, 0.65, 12.613], [0.232, 9.197, 9.638], [9.485, 7.202, 10.755], [9.361, 3.34, 5.395], [0.924, 1.578, 5.267], [7.606, 2.42, 8.005], [9.434, 7.773, 7.912], [8.337, 8.736, 5.594], [10.173, 7.675, 9.35], [4.711, 6.505, 7.243], [3.066, 2.72, 11.01], [7.852, 10.403, 7.509], [9.266, 9.869, 11.705], [9.651, 4.77, 6.138], [9.295, 4.494, 7.711], [0.668, 6.442, 9.063], [6.132, 10.405, 5.551], [3.072, 6.178, 5.308], [10.183, 5.398, 12.663], [4.128, 8.732, 5.778], [7.008, 7.414, 7.328], [8.808, 6.131, 5.804], [6.715, 4.896, 8.093], [2.352, 7.602, 7.374], [6.825, 9.04, 15.598], [8.712, 0.802, 5.153], [9.073, 7.671, 13.302], [2.51, 1.845, 7.464], [5.738, 2.714, 11.246], [7.049, 9.393, 13.073], [7.396, 4.847, 14.895], [8.73, 1.707, 22.774], [3.281, 6.934, 18.609], [8.79, 10.291, 18.736], [4.633, 9.258, 14.095], [1.918, 8.919, 15.245], [8.7, 3.457, 20.819], [9.92, 3.615, 17.334], [9.915, 5.316, 19.113], [1.046, 8.693, 22.847], [4.63, 8.704, 19.182], [4.79, 6.976, 17.239], [7.373, 5.261, 19.033], [4.855, 5.195, 21.304], [8.734, 8.699, 22.783], [8.698, 10.446, 20.827], [2.133, 5.16, 18.874], [5.975, 3.448, 21.007], [3.485, 1.699, 22.786], [8.703, 6.957, 20.818], [4.61, 1.757, 19.071], [0.73, 6.951, 21.018], [3.187, 3.404, 18.568], [4.751, 4.834, 14.331], [7.226, 0.326, 17.549], [3.486, 8.69, 22.774], [7.444, 6.948, 22.4], [10.354, 5.336, 15.289], [10.11, 5.203, 21.305], [4.528, 3.606, 17.009], [6.964, 3.231, 17.553], [7.439, 3.452, 22.4], [3.451, 6.928, 20.826], [8.608, 6.973, 18.683], [3.421, 0.016, 18.739], [10.11, 8.698, 21.317], [3.445, 10.452, 20.829], [3.446, 3.439, 20.82], [3.484, 5.186, 22.78], [10.111, 1.7, 21.312], [1.044, 1.701, 22.842], [1.041, 5.201, 22.838], [7.442, 10.45, 22.408], [5.985, 8.694, 17.472], [9.902, 7.107, 17.025], [0.723, 3.45, 21.021], [2.195, 10.446, 22.417], [6.295, 8.696, 22.831], [0.724, 10.448, 21.034], [8.564, 3.557, 18.738], [5.993, 5.155, 17.57], [6.29, 5.199, 22.829], [2.082, 1.534, 18.422], [8.731, 5.207, 22.771], [0.681, 5.236, 17.327], [5.622, 1.73, 16.746], [6.812, 1.586, 15.147], [7.301, 6.745, 17.02], [2.194, 6.942, 22.411], [0.917, 8.579, 16.856], [2.206, 8.882, 18.379], [4.854, 1.7, 21.31], [9.898, 8.612, 19.233], [6.292, 1.705, 22.833], [9.542, 1.692, 19.112], [7.4, 8.639, 18.856], [4.862, 8.694, 21.307], [0.481, 1.834, 16.909], [5.97, 10.449, 21.023], [1.491, 1.21, 15.356], [2.194, 3.446, 22.408], [5.976, 6.945, 21.009], [4.645, 5.181, 19.114], [3.336, 3.611, 15.177], [2.955, 7.028, 13.746], [2.016, 4.714, 14.012], [9.359, 1.773, 15.745], [8.63, 6.365, 15.446], [1.903, 3.6, 16.834], [2.973, 0.071, 14.679], [4.256, 1.729, 15.114], [6.689, 4.96, 12.341], [8.172, 0.229, 15.739], [5.587, 1.181, 13.235], [10.196, 10.264, 17.223], [10.479, 1.249, 14.132], [9.319, 10.135, 14.249], [8.33, 3.04, 14.579], [2.024, 6.769, 16.957], [4.647, 10.35, 17.123]]}, "structure_after_r2SCAN": {"cell_angstrom": [10.5, 10.5, 28.0], "elements": "Si Si Si O Si O Si O O O O Si Si Si Si O O Si O Si Si O O Si O Si O O Si O O Si O Si O Si Si O Si Si Si O O O O O O O O Si O O O O Si O O O O O O O O O O O O O O O O O O Hf Hf O O O O O O O O O Hf O O O O O O O O Hf O O O Hf O Hf O O Hf O Hf Hf Hf O O O Hf O O Hf Hf O O Hf O O Hf Hf O O O Hf Hf O O Hf Hf O Hf O O O O Hf Hf O O Hf O O Mg La O O Mg O Mg O O Mg La O Mg O Mg O O", "tags": "10111100011101110101110110100110100001000111000001010100100100000101011121111211211122212221211122121122112222222211222211212111121121211212122111111111111111111", "positions_angstrom": [[10.301, 6.911, 12.117], [4.583, 10.281, 6.078], [4.45, 6.392, 10.447], [9.18, 0.861, 9.666], [10.276, 10.444, 10.444], [8.029, 3.89, 10.112], [7.96, 3.932, 8.463], [3.571, 0.845, 5.32], [2.392, 4.998, 7.582], [10.447, 3.065, 13.521], [5.754, 6.909, 9.602], [6.255, 8.581, 14.02], [2.43, 1.911, 5.837], [2.57, 1.142, 11.19], [4.488, 3.222, 10.302], [3.091, 0.54, 9.772], [4.439, 0.126, 7.681], [0.587, 4.517, 13.649], [9.932, 1.533, 7.336], [6.344, 5.355, 13.774], [7.237, 3.585, 11.501], [4.375, 6.914, 11.929], [4.771, 2.489, 8.858], [8.853, 9.174, 12.962], [4.562, 4.778, 10.272], [3.667, 1.329, 8.482], [3.086, 6.681, 9.647], [2.744, 3.464, 5.408], [8.448, 7.494, 6.634], [6.416, 6.992, 13.918], [0.933, 0.863, 11.179], [3.612, 7.319, 6.365], [1.218, 7.576, 12.378], [7.721, 10.218, 5.896], [0.664, 5.128, 5.716], [2.115, 6.365, 8.413], [6.062, 6.389, 8.103], [7.81, 2.545, 12.57], [2.249, 4.91, 5.957], [8.604, 1.15, 8.19], [9.87, 1.815, 5.732], [3.244, 0.591, 12.522], [0.331, 9.214, 9.54], [9.523, 7.241, 10.706], [9.361, 3.34, 5.395], [0.924, 1.578, 5.267], [7.606, 2.42, 8.005], [9.434, 7.773, 7.912], [8.337, 8.736, 5.594], [10.215, 7.701, 9.308], [4.711, 6.505, 7.243], [3.103, 2.708, 11.002], [7.852, 10.403, 7.509], [9.392, 9.775, 11.596], [9.651, 4.77, 6.138], [9.295, 4.494, 7.711], [0.67, 6.434, 9.049], [6.132, 10.405, 5.551], [3.072, 6.178, 5.308], [10.353, 5.333, 12.411], [4.128, 8.732, 5.778], [7.008, 7.414, 7.328], [8.808, 6.131, 5.804], [6.715, 4.896, 8.093], [2.352, 7.602, 7.374], [7.028, 9.056, 15.381], [8.712, 0.802, 5.153], [9.195, 7.576, 13.246], [2.51, 1.845, 7.464], [5.788, 2.751, 11.191], [7.204, 9.334, 12.878], [7.55, 4.826, 14.778], [8.962, 1.697, 22.471], [3.502, 6.914, 18.31], [9.013, 10.284, 18.459], [4.799, 9.227, 13.948], [2.075, 8.95, 15.065], [8.931, 3.448, 20.517], [10.097, 3.631, 17.017], [10.142, 5.306, 18.824], [1.277, 8.683, 22.544], [4.861, 8.689, 18.9], [4.988, 6.974, 16.939], [7.596, 5.247, 18.709], [5.086, 5.185, 21.001], [8.965, 8.69, 22.48], [8.929, 10.437, 20.525], [2.352, 5.157, 18.59], [6.206, 3.439, 20.704], [3.716, 1.69, 22.483], [8.934, 6.948, 20.515], [4.836, 1.731, 18.788], [0.961, 6.942, 20.715], [3.404, 3.398, 18.293], [4.909, 4.883, 14.286], [7.426, 0.317, 17.334], [3.717, 8.681, 22.471], [7.675, 6.939, 22.097], [10.564, 5.32, 15.006], [10.342, 5.194, 21.002], [4.731, 3.583, 16.76], [7.171, 3.201, 17.286], [7.67, 3.443, 22.097], [3.682, 6.919, 20.523], [8.818, 6.958, 18.389], [3.626, -0.004, 18.451], [10.342, 8.688, 21.014], [3.676, 10.442, 20.526], [3.677, 3.43, 20.517], [3.715, 5.176, 22.477], [10.342, 1.691, 21.009], [1.275, 1.692, 22.539], [1.272, 5.191, 22.535], [7.673, 10.441, 22.105], [6.206, 8.671, 17.234], [10.096, 7.09, 16.735], [0.954, 3.441, 20.718], [2.426, 10.437, 22.114], [6.526, 8.686, 22.529], [0.955, 10.438, 20.731], [8.775, 3.545, 18.437], [6.215, 5.138, 17.242], [6.521, 5.19, 22.526], [2.309, 1.517, 18.144], [8.962, 5.198, 22.468], [0.89, 5.221, 17.04], [5.808, 1.711, 16.517], [6.997, 1.541, 14.931], [7.495, 6.78, 16.754], [2.425, 6.933, 22.108], [1.089, 8.565, 16.662], [2.431, 8.845, 18.138], [5.085, 1.69, 21.007], [10.144, 8.592, 18.924], [6.523, 1.696, 22.53], [9.78, 1.694, 18.817], [7.638, 8.629, 18.604], [5.093, 8.685, 21.004], [0.679, 1.837, 16.654], [6.201, 10.44, 20.72], [1.683, 1.223, 15.111], [2.426, 3.437, 22.106], [6.207, 6.935, 20.706], [4.877, 5.177, 18.813], [3.498, 3.568, 14.934], [3.018, 7.021, 13.71], [2.201, 4.641, 13.746], [9.551, 1.739, 15.513], [8.843, 6.402, 15.139], [2.102, 3.586, 16.58], [3.161, 0.061, 14.514], [4.444, 1.715, 14.896], [6.794, 4.964, 12.247], [8.354, 0.225, 15.528], [5.751, 1.099, 13.051], [10.428, 10.27, 16.976], [10.67, 1.181, 13.876], [9.504, 10.054, 14.106], [8.516, 3.02, 14.405], [2.231, 6.755, 16.658], [4.843, 10.319, 16.847]]}, "run_times": ["melt and quench of 2 cells with the learned potential PET-MAD, 64 runs (161 atoms): 1,964 to 5,217 s each on 4 vCPUs (AMD EPYC, Intel Xeon).", "r²SCAN relaxation, 127 runs (161 atoms): 102 to 968 s each on 16 vCPUs (AMD EPYC, Intel Xeon).", "HSE06 single point, 4 runs (161 atoms): 380 to 702 s each on 16 vCPUs (AMD EPYC, Intel Xeon)."]}